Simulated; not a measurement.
{"formula": "Y6PdZn5", "space_group": "Immm", "property": "orbital make-up of the electronic states", "method": {"name": "r²SCAN, with Löwdin's projections of the states", "program": "our DFT code", "known_error": "In our tests on 61 crystals, our DFT code and VASP agreed within 0.05 eV on a centre and 1 point on a share nine times in ten, but another choice of orbitals often changes a share by 10 to 60% of itself, and typically moves a centre by 0.1 eV, or by 0.3 for an early metal's d and 0.7 for a metal's p."}, "notes": ["Our DFT code projects the states on free atoms' orbitals, made orthogonal by Löwdin's method, and our own script averages over energy, so counts and shares are approximate.", "A shell's centre is the mean energy of the middle 80% of its filled states, over all its element's atoms, and its marks are the means around their 10% and 90% points. Its count includes its share of the bonds, so a formally empty shell has one too.", "In our tests against measurement (in arXiv:1505.05245 and arXiv:2007.11150), r²SCAN put the d states of Zn and Cd 1.6 to 3.2 eV too high.", "Energies are from the Fermi level, and states are counted down to −12 eV, or −17 for Y 4d and Zn 3d. A shell may have gaps between its marks, so its centre is a mean and needn't be a level. Weight in a distant band can pull a mark far out, and the centre too.", "Densities of states are of both spins, and are converged to about 5%, except beside narrow peaks and in dips. Those at the Fermi level are averaged over about 0.1 eV, so beside a steep edge they take in its tail.", "The rest of the states lies in shells that aren't named, such as most elements' outer s, or in no orbital, as between the atoms. Most metals' empty p shells aren't projected on, so their neighbours' counts and shares take in part of that weight.", "The d shell of Y is wide enough to take in part of the neighbours' states, so its weight in the filled states and at the Fermi level can be too high."], "values": {"filled_shells": {"Y 4d": {"electrons_per_atom": 2.4, "centre_eV": -1.85, "lower_mark_eV": -4.7, "upper_mark_eV": -0.3}, "Pd 4d": {"electrons_per_atom": 9.3, "centre_eV": -3.38, "lower_mark_eV": -3.8, "upper_mark_eV": -2.8}, "Zn 3d": {"electrons_per_atom": 9.9, "centre_eV": -7.24, "lower_mark_eV": -7.3, "upper_mark_eV": -7.1}}, "states_at_the_fermi_level_per_eV_per_atom": 0.7, "mean_states_per_eV_per_atom_in_ranges_from_the_fermi_level": {"−1.5 to 0 eV": 0.65, "−0.3 to 0 eV": 0.66, "0 to 0.3 eV": 0.69, "0 to 1.5 eV": 0.7}, "shares_at_the_fermi_level_percent": {"Y 4d": 69, "Pd 4d": 1, "Zn 3d": 1, "the rest": 28}, "states_at_the_fermi_level_per_eV_per_atom_of_its_element": {"Y 4d": 0.97, "Pd 4d": 0.13, "Zn 3d": 0.015}}, "structure": {"cell": {"a": 5.023, "b": 7.09, "c": 15.081}, "sites": [["Y", "4g", 0, 0.2461, 0], ["Y", "8l", 0, 0.2522, 0.3352], ["Pd", "2b", 0, 0.5, 0.5], ["Zn", "2c", 0.5, 0.5, 0], ["Zn", "4i", 0, 0, 0.1725], ["Zn", "4j", 0.5, 0, 0.3319]], "relaxed_in": "r²SCAN", "starting_structure": "a calculated one from the Alexandria database"}, "ground_state": {"method": "r²SCAN", "program": "our DFT code", "energy_above_hull_meV_per_atom": 2, "magnetic_order": "none"}, "notes_on_the_results": {"notes": ["Within 1.5 eV of the Fermi level the density of states, per eV and atom and averaged over about 0.1 eV, is highest (1.16) at the upper end of that range. Within 1.5 eV of the Fermi level it is lowest (0.22) at +1.00 eV."]}, "run_times": {"this_property": ["Our DFT code, r²SCAN single point with density of states (12 atoms, 8×8×8 k-mesh, 14×14×14 k-mesh for the density of states): 64 s on 16 vCPUs (AMD EPYC)."]}}